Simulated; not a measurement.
{"formula": "Y4RhGa3", "space_group": "Pmm2", "property": "electric field gradients and quadrupole couplings", "method": {"name": "r²SCAN", "program": "dft", "known_error": "In our tests on 74 crystals, none a known magnet or with a U, 83 quadrupole couplings lay typically 10% from the measured ones, but small ones can be far off, and in four salts with nearly degenerate d orbitals Fe's Mössbauer splittings were mostly 1.6 to 3 times too large."}, "notes": ["The gradients are for atoms at rest. Vzz is the tensor's principal value of largest size. A coupling is the size of eQVzz/h, for the isotope's tabulated quadrupole moment Q (Stone, IAEA, INDC(NDS)-0833, 2021). A site's number counts its element's sites in the structure's order.", "The gradients are those of the magnetic state, whose order, uneven filling of the orbitals or slight distortion can give a site a gradient or an asymmetry that the structure's symmetry forbids. Where it makes a site's atoms differ, the largest is given. An NQR line leaves out the hyperfine field of that order, which would split it."], "caution": "Some of these results are doubtful; see the notes after them.", "values": {"sites": {"Y1": {"Vzz_1e21_V_per_m2": 1.74, "asymmetry": 0.43}, "Y2": {"Vzz_1e21_V_per_m2": 1.15, "asymmetry": 0.33}, "Y3": {"Vzz_1e21_V_per_m2": -1.34, "asymmetry": 0.32}, "Y4": {"Vzz_1e21_V_per_m2": -2.02, "asymmetry": 0.14}, "Rh": {"Vzz_1e21_V_per_m2": -4.21, "asymmetry": 0.53}, "Ga1": {"Vzz_1e21_V_per_m2": -1.54, "asymmetry": 0.9, "Vzz_axis": "along b", "isotope": "69Ga", "quadrupole_coupling_size_MHz": 6.39, "highest_NQR_line_MHz": 3.6}, "Ga2": {"Vzz_1e21_V_per_m2": 1.3, "asymmetry": 0.93, "Vzz_axis": "along b", "isotope": "69Ga", "quadrupole_coupling_size_MHz": 5.37, "highest_NQR_line_MHz": 3.04}, "Ga3": {"Vzz_1e21_V_per_m2": 2.75, "asymmetry": 0.28, "Vzz_axis": "along a", "isotope": "69Ga", "quadrupole_coupling_size_MHz": 11.4, "highest_NQR_line_MHz": 5.77}}}, "structure": {"cell": {"a": 4.134, "b": 4.195, "c": 10.704}, "sites": [["Y", "1a", 0, 0, 0], ["Y", "1b", 0, 0.5, 0.4831], ["Y", "1c", 0.5, 0, 0.7064], ["Y", "1d", 0.5, 0.5, 0.2109], ["Rh", "1a", 0, 0, 0.2744], ["Ga", "1b", 0, 0.5, 0.7744], ["Ga", "1c", 0.5, 0, 0.4195], ["Ga", "1d", 0.5, 0.5, 0.922]], "relaxed_in": "r²SCAN", "starting_structure": "a calculated one from the Alexandria database"}, "ground_state": {"method": "r²SCAN", "program": "dft", "energy_above_hull_meV_per_atom": 39, "magnetic_order": "ferromagnetic", "kind_of_order_is_decided_in_this_method": false}, "notes_on_the_results": {"notes": ["By Löwdin's projections, Ga1's p orbital along the axis of Vzz holds 0.91 electrons, and the two across it 0.82 each on average; Ga2's p orbital along the axis of Vzz holds 0.88 electrons, and the two across it 0.87 each on average; Ga3's p orbital along the axis of Vzz holds 0.76 electrons, and the two across it 0.91 each on average. These counts move charge from anions to cations, so they compare only between sites with like neighbours, and to about 0.03 electron. In our tests an imbalance of under 0.2 electron followed the gradient poorly.", "At Y1, Y2, Y3, Y4 and Rh, a coarser mesh of k-points may change the gradient by up to a quarter, or by 0.04 × 10²¹ V/m² where it is small.", "Where the asymmetry is near 1, Vzz's sign and axis say little.", "The remaining notes are on the crystal's structure and ground state.", "The magnetic order is undecided, since the lowest states are too close to rank with confidence. DFT often gives a metal weak moments that the real one lacks, so this one's may not be real."]}, "run_times": {"this_property": ["r²SCAN single point with electric field gradients, 2 runs (8 atoms, spin-polarised): 81 s (968 k-points) and 2.2 min (2,160 k-points) on 16 vCPUs (AMD EPYC).", "r²SCAN single point (8 atoms, 486 k-points, spin-polarised): 66 s on 16 vCPUs (AMD EPYC).", "Together these used 75 vCPU-minutes."]}}